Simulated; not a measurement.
{"what": "The least recoil energy that knocks Hf off a surface, as in sputtering and in the ion step of plasma atomic layer etching", "surface": "a rearranged form of bare monoclinic HfO₂(001), then modified (O replaced by S: 1 in the cell, or 0.9 per nm²)", "kick": "It's given to the Hf atom, along the outward normal.", "series": "Other records change the material, its ending, the modifier, its coverage, the kicked atoms or the angle.", "method": "Born–Oppenheimer molecular dynamics in plane-wave PAW DFT, with r²SCAN in VASP, a cutoff of 400 eV and no dipole correction. It has Γ alone, Gaussian smearing of 0.08 eV, whose free energy it follows, and the PAW files Hf_pv, O and S.", "search": "The kicked atoms are given one common velocity, and the rest start still, at 0 K. Velocity Verlet moves them on VASP's forces, with no thermostat and a time step that keeps each move under about 0.1 Å. As bonds stretch, the electrons are solved again from spin-polarised starts, and a lower state is taken. A trial near the threshold then goes back to about where that state became the lower. The energy that it still gains is added to the outward motion of the kicked atoms and their ligands. A trial ends once the leading atom has turned back, or has come clear, with whatever it carries, by 2.5 Å more than the covalent radii's sum and at least 4 Å, or by 0.8 Å less once it's over the whole slab and pulled by under 0.2 eV/Å. One that does neither in 1.6 ps or 700 steps, or that nears the slab's next image, counts as not leaving. One that is clear counts as leaving if it has energy to spare. That is its kinetic energy along the normal, less the binding that remains and the numerical drift of the total energy, of which a hot molecule, or one with atoms that weren't kicked, is charged only its rise's share. The binding comes from the slab and the fragment calculated apart, each neutral and as it stands. Kicks are tried until one that takes it off and one that doesn't lie within 6%. That assumes that a stronger kick never does less, which can fail where the atom runs into others or can take them with it. Where that seemed likely, a weaker kick was tried too.", "limits": "This is one site and one direction, and counts only the first flight. What leaves is taken to be neutral, and the electrons stay in their lowest state that was found. Their total spin is free to change, which a real flight may be too quick for, and would then cost more. There are no vibrations, which would spread the threshold, and no spin–orbit coupling, which would lower it for a heavy open-shell atom. It isn't the ion energy at which sputtering begins, since an ion passes on only part of its energy, and that has to be turned outwards.", "check_against_measurements": "Three thresholds in r²SCAN were checked against electron-beam damage. A threshold's largest part is the energy to free an atom, which was checked by 24 elements' cohesive energies, without zero-point or spin–orbit terms. In r²SCAN those are a mean of 0.36 eV (6%) off, and the differences between elements 0.51 eV (25%), of which 94% have the right sign. The three thresholds meet the marks that were set beforehand, and those differences miss theirs, of 20%. Neither check has a surface of this sort, so it's unchecked.", "slab": "Hf₃₂O₆₃S, over 106 Å². The slab was cut from the bulk crystal, with 4 trilayers, of which the lowest is held. Its back is bare and relaxed. All that, and any count in its name, describes the surface as it was first made. A further search with nothing added, on learned potentials and then in DFT, found a rearranged form, which is the start here. Its energy against the first, in eV a cell, is -0.35 in r²SCAN+rVV10, -0.07 in RPBE and -0.15 in rev-vdW-DF2. Back bonds broken: 2 Hf–O. New ones: 2 Hf–O. A real surface needn't have this form. The modified layer is the lowest, in r²SCAN+rVV10 in our DFT code, of those that learned potentials proposed after 5,503 trial structures. A plasma leaves a layer that is less ordered, and often thicker. Its lattice is r²SCAN+rVV10's, from our DFT code. Its free atoms were relaxed in r²SCAN in VASP, to a largest force of 0.03 eV/Å.", "threshold_in_r²SCAN": {"eV": 14.8, "between_eV": [14.58, 15.38], "found": "where the spare energy vanishes, by interpolation", "the_Hf_leaves_just_above_it_as": "HfO₂"}, "the_kicked_atoms": {"about": "In r²SCAN, before the kick. Bonds are judged by distance, up to 1.25 times the covalent radii's sum, but none is counted between a compound's cations, and only one for an H on a non-metal. Bader's charges scatter by about 0.1 e between like atoms.", "kicked_mass_Da": 178.5, "depth_of_the_Hf_under_the_highest_atom_Å": 0.88, "bonds_to_the_rest_Å": {"Hf–O": [1.96, 2.0, 2.14, 2.18, 2.2], "Hf–S": [2.84]}, "Bader_charges_e": {"the_kicked_Hf": 2.56, "mean_of_the_atoms_that_hold_it": {"O": -1.28, "S": -1.22}}, "the_slab's_gap_on_these_k_points_eV": 3.65}, "frozen_removal_energy": {"about": "The energy to take the kicked atoms far away with every atom frozen, theirs and the slab's, as single points on the r²SCAN structure. The slab and the free atoms are each neutral, and each the lowest that a few starting spins led to. The other methods start from r²SCAN's electronic states, and only rVV10 has long-range dispersion. Nothing relaxes, so it's more than a desorption energy.", "eV": {"r²SCAN": 23.19, "r²SCAN+rVV10": 23.5, "PBEsol": 23.46, "RPBE": 21.17, "HSE06": 23.12}, "the_methods": "agree that it costs energy", "spread_eV": 2.33, "spread_%_of_r²SCAN's": 10.0, "moments_in_r²SCAN_μB": {"free Hf": 2, "the slab that is left": 4.0}}, "trials_in_r²SCAN": [{"kick_eV": 14.58, "outcome": "HfO₂ comes clear, but would fall back", "after_fs": 305, "steps_calculated": 110, "highest_rise_Å": 4.84, "binding_that_remains_eV": 0.45, "spare_eV": -0.22, "drift_of_the_total_energy_%_of_the_kick": 3.8}, {"kick_eV": 15.38, "outcome": "HfO₂ leaves", "after_fs": 269, "steps_calculated": 101, "highest_rise_Å": 5.02, "binding_that_remains_eV": 0.36, "spare_eV": 0.53, "drift_of_the_total_energy_%_of_the_kick": 3.5}, {"kick_eV": 19.66, "outcome": "HfO₂ leaves", "after_fs": 179, "steps_calculated": 75, "highest_rise_Å": 5.26, "kinetic_energy_along_the_normal_eV": 5.28, "binding_that_remains_eV": 0.35, "spare_eV": 4.62, "drift_of_the_total_energy_%_of_the_kick": 2.0}, {"kick_eV": 32.76, "outcome": "HfO₂ leaves", "after_fs": 101, "steps_calculated": 60, "highest_rise_Å": 4.75, "kinetic_energy_along_the_normal_eV": 17.67, "binding_that_remains_eV": 0.14, "spare_eV": 17.29, "drift_of_the_total_energy_%_of_the_kick": 0.8}], "the_slowest_flight_that_left": {"about": "In r²SCAN, after the kick of 15.38 eV. The rise, the kinetic energy and the pull are along the normal, for the centre of mass of the kicked atoms with any ligands that hung on them, less any that have broken away. Their moment is that within the PAW spheres, which hold only part of it.", "columns": ["fs", "rise_Å", "kinetic_energy_eV", "the_cell's_potential_energy_eV", "pull_back_eV_per_Å", "moment_μB"], "rows": [[14.25, 0.57, 13.68, 1.5, 4.51, 0.0], [26.31, 1.02, 11.75, 2.93, 4.08, 0.0], [42.06, 1.55, 9.76, 4.58, 3.26, 0.0], [59.28, 2.09, 8.18, 6.23, 3.4, 0.0], [74.28, 2.5, 6.0, 8.1, 6.92, 0.0], [100.18, 3.05, 3.06, 10.74, 2.24, 0.0], [131.11, 3.52, 1.55, 11.28, 0.37, 0.0], [172.74, 4.02, 1.1, 11.77, 0.48, 0.0], [219.7, 4.51, 0.92, 11.86, 0.38, 0.0], [269.36, 5.02, 1.04, 12.3, -0.87, 0.0]], "hardest_pull_eV_per_Å": 7.16, "at_a_rise_of_Å": 2.58, "as_HfO₂_comes_clear": {"angle_from_the_normal_deg": 9, "kinetic_energy_of_its_sideways_motion_eV": 0.03, "kinetic_energy_of_its_rotation_and_vibration_eV": 0.88, "kinetic_energy_of_the_slab_eV": 1.53, "largest_move_of_an_atom_of_the_slab_Å": 1.84}}, "least_energy_of_a_particle_that_could_give_the_kick": {"about": "By the kinematics of one elastic head-on collision, from the r²SCAN threshold. They hold only for one direct hit from behind the atom, as by an electron that has crossed a thin foil, and aren't thresholds for a plasma's ions.", "an_ion_eV": {"He": 173.0, "Ne": 40.6, "Ar": 24.8, "Kr": 17.0, "Xe": 15.2}, "an_electron_keV": 711.0}, "tests_of_the_method": {"The frozen removal energy in r²SCAN on a shifted 2×2 mesh": {"eV": 23.21, "difference_eV": 0.02, "difference_%": 0.1}}, "structure": {"about": "In Å, with atoms counted from 0.", "cell": [[10.179, 0.0, 0.0], [0.0, 10.368, 0.0], [0.0, 0.0, 24.0]], "symbols": ["O", "O", "O", "O", "O", "O", "O", "O", "Hf", "Hf", "Hf", "Hf", "Hf", "Hf", "Hf", "Hf", "O", "O", "O", "O", "O", "O", "O", "O", "O", "O", "O", "O", "O", "O", "O", "O", "Hf", "Hf", "Hf", "Hf", "Hf", "Hf", "Hf", "Hf", "O", "O", "O", "O", "O", "O", "O", "O", "O", "O", "O", "O", "O", "O", "O", "O", "Hf", "Hf", "Hf", "Hf", "Hf", "Hf", "Hf", "Hf", "O", "O", "O", "O", "O", "O", "O", "O", "O", "O", "O", "O", "O", "O", "O", "O", "Hf", "Hf", "Hf", "Hf", "Hf", "Hf", "Hf", "Hf", "O", "O", "O", "O", "O", "O", "O", "S"], "positions": [[4.043, 3.686, 2.0], [4.043, 8.87, 2.0], [9.132, 3.686, 2.0], [9.132, 8.87, 2.0], [1.29, 1.035, 2.263], [1.29, 6.219, 2.263], [6.38, 1.035, 2.263], [6.38, 6.219, 2.263], [2.806, 4.949, 2.895], [2.806, 10.134, 2.895], [7.896, 4.949, 2.895], [7.896, 10.134, 2.895], [0.106, 2.399, 3.099], [0.106, 7.583, 3.099], [5.196, 2.399, 3.099], [5.196, 7.583, 3.099], [1.55, 3.67, 3.667], [1.55, 8.854, 3.667], [6.64, 3.67, 3.667], [6.64, 8.854, 3.667], [3.633, 1.3, 3.998], [3.633, 6.484, 3.998], [8.723, 1.3, 3.998], [8.723, 6.484, 3.998], [3.909, 3.97, 4.599], [3.919, 9.166, 4.559], [9.004, 3.983, 4.597], [9.007, 9.158, 4.604], [0.864, 1.603, 5.005], [0.866, 6.789, 4.988], [5.956, 1.608, 4.994], [5.956, 6.785, 4.97], [2.451, 2.827, 5.48], [2.481, 7.984, 5.446], [7.556, 2.81, 5.462], [7.562, 7.969, 5.455], [4.722, 0.242, 5.797], [4.759, 5.413, 5.816], [9.848, 0.224, 5.839], [9.832, 5.432, 5.823], [1.216, 4.182, 6.304], [1.23, 9.338, 6.303], [6.319, 4.15, 6.294], [6.33, 9.382, 6.242], [3.162, 1.302, 6.737], [3.205, 6.48, 6.692], [8.272, 1.295, 6.74], [8.255, 6.445, 6.668], [3.545, 3.828, 7.207], [3.63, 9.028, 7.088], [8.661, 3.807, 7.197], [8.7, 9.023, 7.213], [0.431, 0.978, 7.702], [0.463, 6.213, 7.681], [5.489, 0.975, 7.681], [5.593, 6.192, 7.6], [2.035, 4.94, 8.106], [2.112, 10.126, 8.072], [7.163, 4.971, 8.076], [7.108, 10.119, 8.019], [4.266, 2.356, 8.532], [4.417, 7.617, 8.413], [9.36, 2.342, 8.491], [9.551, 7.677, 8.552], [0.694, 3.611, 8.939], [0.959, 8.825, 9.026], [5.758, 3.734, 8.944], [6.116, 8.662, 8.871], [2.693, 1.222, 9.411], [2.922, 6.448, 9.276], [7.727, 1.253, 9.358], [8.053, 6.454, 9.291], [3.026, 3.905, 9.86], [3.448, 9.069, 9.669], [8.151, 3.936, 9.845], [8.454, 9.051, 9.993], [5.02, 1.688, 10.353], [5.29, 6.736, 10.248], [-0.108, 1.502, 10.433], [0.224, 6.855, 10.398], [1.447, 2.798, 10.812], [2.001, 7.874, 10.732], [6.451, 3.0, 10.813], [6.942, 7.763, 10.722], [3.6, 0.303, 11.164], [4.023, 5.373, 10.93], [8.445, 0.507, 11.053], [9.19, 5.384, 10.942], [0.384, 4.172, 11.706], [5.405, 4.278, 11.801], [2.665, 1.816, 11.982], [2.847, 6.514, 11.919], [7.66, 1.981, 11.992], [7.92, 6.489, 11.907], [2.184, 9.444, 11.854], [6.098, 9.654, 12.043]], "held_atoms": [0, 1, 2, 3, 4, 5, 6, 7, 8, 9, 10, 11, 12, 13, 14, 15, 16, 17, 18, 19, 20, 21, 22, 23], "kicked_atoms": [84], "direction_of_the_kick": [0, 0, 1], "moves_of_over_0.2_Å_by_the_end_of_the_trial_at_15.38_eV": {"O 55": [-0.03, 0.2, 0.07], "Hf 57": [0.06, 0.12, 0.18], "Hf 60": [0.13, 0.1, 0.21], "Hf 61": [0.12, 0.19, 0.25], "Hf 62": [-0.2, -0.03, -0.05], "O 64": [-0.17, 0.04, 0.12], "O 66": [-0.07, 0.4, 0.29], "O 67": [-0.06, 0.18, 0.34], "O 68": [-0.03, 0.26, -0.04], "O 72": [-0.02, 0.1, 0.31], "O 73": [-0.16, -0.04, 0.2], "O 76": [0.02, 0.36, 0.17], "O 77": [0.05, 0.11, 0.36], "O 78": [0.16, -0.2, 0.16], "Hf 80": [-0.08, 0.04, -0.22], "Hf 81": [-0.05, -0.17, -0.24], "Hf 82": [-0.01, 0.22, 0.21], "Hf 83": [0.26, -0.14, 0.25], "Hf 84": [-0.21, -0.39, 5.02], "Hf 85": [0.06, 0.06, 0.25], "Hf 86": [0.11, 0.01, 0.28], "Hf 87": [0.07, -0.22, 0.02], "O 88": [0.01, -0.19, 0.11], "O 89": [0.0, 0.13, 0.38], "O 90": [-0.26, -1.18, 2.9], "O 93": [0.04, -0.38, 0.08], "O 94": [0.46, 1.45, 5.86], "S 95": [1.53, -0.6, 0.82]}}, "run_times": ["r²SCAN relaxation in VASP (96 atoms): 836 s on 16 vCPUs (AMD EPYC).", "single point in VASP (r²SCAN), 8 runs (93 to 96 atoms): 172 to 1,907 s each on 16 vCPUs (AMD EPYC, Intel Xeon).", "single points of a free atom or molecule in VASP, in several spin states (r²SCAN), 5 runs (1 to 3 atoms): 83 to 712 s each on 16 vCPUs (AMD EPYC, Intel Xeon).", "a leg of a r²SCAN trajectory in VASP, 10 runs (96 atoms): 356 to 4,592 s each on 16 vCPUs (AMD EPYC).", "single points in VASP (r²SCAN, r²SCAN+rVV10, PBEsol, RPBE), 2 runs (95 to 96 atoms): 257 to 1,252 s each on 16 vCPUs (AMD EPYC).", "single points of a free atom or molecule in VASP, in several spin states (r²SCAN, r²SCAN+rVV10, PBEsol, RPBE) (1 atoms): 642 s on 16 vCPUs (AMD EPYC).", "r²SCAN single point in VASP, with Bader's charges by critic2 (96 atoms): 205 s on 16 vCPUs (Intel Xeon).", "single points in VASP (r²SCAN, HSE06), 2 runs (95 to 96 atoms): 1,245 to 2,349 s each on 16 vCPUs (Intel Xeon).", "single points of a free atom or molecule in VASP, in several spin states (r²SCAN, HSE06) (1 atoms): 798 s on 16 vCPUs (Intel Xeon)."]}